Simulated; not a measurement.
{"formula": "Cs2KIrF6", "space_group": "Fm-3m", "property": "effective masses", "method": {"name": "r²SCAN without spin–orbit coupling or phonons, as the bare bands' conductivity masses, averaged over each edge's carriers at 300 K", "program": "The DFT code and BoltzTraP2 26.3.1"}, "notes": ["The distance to the next band is the least at one k-point, among the states within 0.1 eV of the edge.", "Spin–orbit coupling on its heavy atoms can change the masses markedly.", "The remaining notes are on the crystal's structure and ground state.", "In our tests on compounds of Rh, Ir, Pd, Pt or Au with oxygen or a halogen, the gap in r²SCAN was typically 30 to 50% narrower than HSE06's, which may itself be too wide.", "With spin–orbit coupling a gap in r²SCAN is usually too narrow, so it needn't be nearer the real one than the gap without."], "caution": "Some of these results are doubtful; see the notes after them.", "structure": {"cell": {"a": 9.1}, "sites": [["Cs", "8c", 0.25, 0.25, 0.25], ["K", "4a", 0, 0, 0], ["Ir", "4b", 0.5, 0.5, 0.5], ["F", "24e", 0.2782, 0, 0]], "relaxed_in": "r²SCAN", "starting_structure": "a calculated one from the Alexandria database"}, "values": {"electron_mass_mₑ": 2.7, "electron_density_of_states_mass_mₑ": 5.2, "effective_density_of_conduction_states_at_300_K_per_cm3": 3e+20, "conduction_bottom_at": "X", "distance_to_the_next_conduction_band_eV": 0.11, "hole_mass_mₑ": 24, "hole_density_of_states_mass_mₑ": 42, "effective_density_of_valence_states_at_300_K_per_cm3": 6.9e+21, "valence_top_at": "W", "distance_to_the_next_valence_band_eV": 0.0}, "ground_state": {"method": "r²SCAN", "program": "dft", "energy_above_hull_meV_per_atom": 0, "magnetic_order": "none"}, "notes_on_the_results": {"notes": ["The valence band comes within 0.02 eV of its top at X too.", "A check of the slopes at some points suggests that the interpolation makes the holes about 10% too heavy."], "on_the_method": {"known_error": "We have no test on bands as narrow as its holes', whose masses depend strongly on the functional, and whose real carriers often hop as small polarons."}}, "run_times": {"this_property": ["r²SCAN single point with band energies, 4 runs (10 atoms, 4×4×4 k-mesh): from 7 s (bands at 42 k-points) to 13 s (bands at 98 k-points) on 4 vCPUs, summing to 36 s.", "r²SCAN single point with band energies, 2 runs (10 atoms, 4×4×4 k-mesh, bands at 320 k-points): 7 to 8 s each on 16 vCPUs (AMD EPYC).", "BoltzTraP2, band interpolation and Boltzmann transport (10 atoms, 5 bands, 136 irreducible k-points): 8 s on 4 vCPUs (Intel Xeon).", "Together these used 6.9 vCPU-minutes."]}}